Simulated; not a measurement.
{"formula": "C12H19BO3", "space_group": "P-1", "property": "spin–orbit splittings at the band edges", "method": {"name": "r²SCAN with spin–orbit coupling", "program": "dft", "known_error": "In our tests on 11 semiconductors with no atom heavier than tellurium, r²SCAN's split-off energies were typically 5% under the measured ones (in Carrier and Wei, arXiv:cond-mat/0403409), while its gaps are usually too narrow, and its spin splittings have had only one test against measurement (Sakano et al., arXiv:1205.3005)."}, "notes": ["The bands, and so the gap, were made self-consistent with spin–orbit coupling, with no atom moved.", "The crystal has an inversion, which with time reversal keeps every level twofold, so no band's spins are split.", "Coordinates of k are in the reciprocal axes of the conventional cell.", "The remaining notes are on the crystal's structure and ground state.", "In a crystal of molecules, the gap in r²SCAN+rVV10 was typically 35 to 45% narrower than by G₀W₀ in our tests."], "values": {"r²SCAN_gap_without_the_coupling_eV": 4.03, "r²SCAN_gap_with_the_coupling_eV": 4.03, "valence_top_at": "zone-boundary point k = (0, 0, 0.5)", "conduction_bottom_at": "zone-boundary point k = (0.5, 0.5, 0)", "valence_spin_splitting_meV": 0, "valence_spin_splitting_coefficient_α_eV_Å": 0, "conduction_spin_splitting_meV": 0, "conduction_spin_splitting_coefficient_α_eV_Å": 0}, "structure": {"cell": {"a": 4.989, "b": 9.796, "c": 12.622, "alpha": 76.7, "beta": 83, "gamma": 73.85}, "sites": [["C", "2i", -0.0223, 0.1674, 0.4038], ["C", "2i", 0.0444, 0.3076, 0.3411], ["C", "2i", 0.0706, 0.479, 0.8198], ["C", "2i", 0.1417, 0.6166, 0.7533], ["C", "2i", 0.2093, 0.2654, 0.9771], ["C", "2i", 0.2275, 0.9982, 0.128], ["C", "2i", 0.2445, 0.8709, 0.2063], ["C", "2i", 0.2663, 0.4053, 0.9115], ["C", "2i", 0.3905, 0.0903, 0.1354], ["C", "2i", 0.4163, 0.0744, 0.7031], ["C", "2i", 0.4325, 0.9467, 0.779], ["C", "2i", 0.4224, 0.8304, 0.292], ["H", "2i", 0.0194, 0.0872, 0.3523], ["H", "2i", -0.0087, 0.2816, 0.0104], ["H", "2i", 0.0213, 0.3824, 0.3958], ["H", "2i", 0.0811, 0.4041, 0.766], ["H", "2i", 0.1467, 0.4933, 0.1469], ["H", "2i", 0.1256, 0.6915, 0.8079], ["H", "2i", 0.0854, 0.0262, 0.0635], ["H", "2i", 0.1048, 0.118, 0.4742], ["H", "2i", 0.1145, 0.801, 0.2004], ["H", "2i", 0.2425, 0.8136, 0.5664], ["H", "2i", 0.1633, 0.3436, 0.5827], ["H", "2i", 0.2531, 0.183, 0.927], ["H", "2i", 0.2637, 0.2847, 0.3101], ["H", "2i", 0.2506, 0.4791, 0.9666], ["H", "2i", 0.2698, 0.5317, 0.4534], ["H", "2i", 0.2764, 0.0999, 0.6377], ["H", "2i", 0.3612, 0.5902, 0.7219], ["H", "2i", 0.31, 0.8733, 0.7741], ["H", "2i", 0.4831, 0.3814, 0.8777], ["B", "2i", 0.4393, 0.6889, 0.3797], ["O", "2i", 0.2241, 0.6233, 0.3991], ["O", "2i", 0.3328, 0.376, 0.558], ["O", "2i", 0.3926, 0.2169, 0.0649]], "relaxed_in": "r²SCAN+rVV10", "starting_structure": "a measured one from the Crystallography Open Database"}, "ground_state": {"method": "r²SCAN+rVV10", "program": "dft", "energy_above_hull_meV_per_atom": 122, "magnetic_order": "none"}, "notes_on_the_results": {"notes": ["Without the coupling, neither edge is a threefold level that lies clear of the other bands, so no split-off energy is given.", "The remaining notes are on the crystal's structure and ground state.", "Its volume ends 9% smaller than in the measured structure from which it began. The calculation leaves out thermal and zero-point expansion."]}, "run_times": {"this_property": ["r²SCAN single point, 2 runs (70 atoms): 6 s (20 k-points) and 20 s (80 k-points) on 16 vCPUs (AMD EPYC).", "r²SCAN single point with band energies, 2 runs (70 atoms, 20 k-points): 20 s (bands at 81 k-points) and 20 s (bands at 60 k-points) on 16 vCPUs (AMD EPYC).", "r²SCAN+SOC single point with band energies (70 atoms, 20 k-points, with a search for the band edges over many further k-points): 28 s on 16 vCPUs (AMD EPYC).", "Together these used 25 vCPU-minutes."]}}